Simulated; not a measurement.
{"formula": "Ca6Pd2Au", "space_group": "Immm", "property": "orbital make-up of the electronic states", "method": {"name": "r²SCAN, with Löwdin's projections of the states", "program": "our DFT code", "known_error": "In our tests on 61 crystals, our DFT code and VASP agreed within 0.05 eV on a centre and 1 point on a share nine times in ten, but another choice of orbitals often changes a share by 10 to 60% of itself, and typically moves a centre by 0.1 eV, or by 0.3 for an early metal's d and 0.7 for a metal's p."}, "notes": ["Our DFT code projects the states on free atoms' orbitals, made orthogonal by Löwdin's method, and our own script averages over energy, so counts and shares are approximate.", "A shell's centre is the mean energy of the middle 80% of its filled states, over all its element's atoms, and its marks are the means around their 10% and 90% points. Its count includes its share of the bonds, so a formally empty shell has one too.", "Energies are from the Fermi level, and states are counted down to −12 eV. A shell may have gaps between its marks, so its centre is a mean and needn't be a level. Weight in a distant band can pull a mark far out, and the centre too.", "Densities of states are of both spins, and are converged to about 5%, except beside narrow peaks and in dips. Those at the Fermi level are averaged over about 0.1 eV, so beside a steep edge they take in its tail.", "The rest of the states lies in shells that aren't named, such as most elements' outer s, or in no orbital, as between the atoms. Most metals' empty p shells aren't projected on, so their neighbours' counts and shares take in part of that weight.", "The empty d shell of Ca is projected on for the shares, and not for the counts.", "The d shell of Ca is wide enough to take in part of the neighbours' states, so its weight at the Fermi level can be too high.", "These states are calculated without spin–orbit coupling, which would split Au 5d."], "values": {"filled_shells": {"Pd 4d": {"electrons_per_atom": 9.7, "centre_eV": -3.04, "lower_mark_eV": -3.6, "upper_mark_eV": -2.4}, "Au 5d": {"electrons_per_atom": 9.9, "centre_eV": -4.45, "lower_mark_eV": -4.7, "upper_mark_eV": -4.1}}, "states_at_the_fermi_level_per_eV_per_atom": 0.59, "mean_states_per_eV_per_atom_in_ranges_from_the_fermi_level": {"−1.5 to 0 eV": 0.45, "−0.3 to 0 eV": 0.53, "0 to 0.3 eV": 0.68, "0 to 1.5 eV": 0.85}, "shares_at_the_fermi_level_percent": {"Ca 3d": 57, "Pd 4d": 4, "Au 5d": 1, "the rest": 39}, "states_at_the_fermi_level_per_eV_per_atom_of_its_element": {"Ca 3d": 0.5, "Pd 4d": 0.098, "Au 5d": 0.057}}, "structure": {"cell": {"a": 9.564, "b": 9.963, "c": 10.737}, "sites": [["Ca", "8l", 0, 0.3121, 0.2456], ["Ca", "8m", 0.1818, 0, 0.1581], ["Ca", "8n", 0.2823, 0.327, 0], ["Pd", "4g", 0, 0.1909, 0], ["Pd", "4i", 0, 0, 0.3716], ["Au", "2b", 0, 0.5, 0.5], ["Au", "2d", 0.5, 0, 0.5]], "relaxed_in": "r²SCAN", "starting_structure": "a calculated one from the Alexandria database"}, "ground_state": {"method": "r²SCAN", "program": "our DFT code", "energy_above_hull_meV_per_atom": 55, "magnetic_order": "none"}, "notes_on_the_results": {"notes": ["Within 1.5 eV of the Fermi level the density of states, per eV and atom and averaged over about 0.1 eV, is highest (1.12) at +1.25 eV. Within 1.5 eV of the Fermi level it is lowest (0.34) at −0.80 eV."]}, "run_times": {"this_property": ["Our DFT code, r²SCAN single point with density of states, 2 runs (18 atoms, 5×5×5 k-mesh, 10×10×10 k-mesh for the density of states): 2.1 to 2.7 min each on 16 vCPUs (Intel Xeon).", "Of these, the runs added for the analysis of the shells (methods run: r²SCAN) used 34 vCPU-minutes.", "Of these, the runs added for the analysis of the Fermi level (methods run: r²SCAN) used 43 vCPU-minutes.", "A calculation may also rest on runs that weren't added for it."]}}